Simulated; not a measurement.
{"material": "amorphous Ti₀.₇Si₀.₃O₁.₂₂N₀.₅₂ on Ge", "family": "amorphous insulators on silicon, germanium and other cubic channels", "design": {"channel": "Ge", "host": "Ti", "guest": "Si", "share": 0.3, "nitrogen": 0.3}, "what": "one cell of amorphous Ti₀.₇Si₀.₃O₁.₂₂N₀.₅₂", "formula": "Ti28N20O50Si12", "method": "Quenched from the melt with the learned potential PET-MAD, which also gave the vibrations, and relaxed with its cell in r²SCAN (our DFT code). The gap with vibrations is from one snapshot, so its difference from the gap at rest is noisy. A gap is at Γ. It passes over one filled level for every 20 anions, and up to as many empty ones that are spread over fewer than ten atoms. Our DFT code is version 0.2.0, and VASP is version 6.6.1, in our patched build r10. PET-MAD gives forces in two ways, as the gradient of its energy and by a quicker direct prediction, which needn't agree with it. This cell was quenched with the gradient, and the glasses in the method's own check against measurements with the direct forces. The optical permittivity is from r²SCAN in VASP.", "check_against_measurements": {"summary": "This method failed its check, against internal photoemission from one group on 12 channels and photoemission from seven groups on silicon. Between channels, a change in the insulator's conduction edge over the channel's valence edge was 0.68 eV off (root mean square), where 0.5 was allowed and predicting no change gives 0.70. A change of insulator was 0.69 eV off for electrons, against 0.64, and 0.87 for holes, against 0.92. Without silica, both were about twice as far off as predicting no change. Against internal photoemission, the conduction edges of insulators other than silica lay 0.5 eV too low on silicon, on average, and 0.5 eV too high on germanium. Barriers for holes were 0.7 eV too high on average, and Al₂O₃'s and HfO₂'s on silicon 0.9 to 2.3 eV too high. Nine of the alloy channels weren't compared, SiGe among them. The channel's gap, which the barrier for electrons subtracts, is unchecked, as are the density, the permittivity and the bonds.", "properties": {}}, "caveats": ["By our own rule, a cell is partly crystallised if its cations' strongest Bragg peak is over half a perfect crystal's. Glassy ones have 0.15 to 0.4 of it, and some lie between.", "The hybrid's gaps of these glasses can miss those of real films by about 2 eV either way. Silica's is 9.9 eV against a measured 8.9 (Afanas'ev and Stesmans, 2000)."], "quench_ps": 13.8, "partly_crystallised": false, "density_g_cm3": 3.172, "optical_permittivity_zz": 4.708, "gap_ev": {"r2scan": 2.471, "hse06": 3.432, "dielectric_dependent_pbe0": 3.874, "dielectric_dependent_pbe0_with_vibrations": 3.966}, "cations": {"Si": {"anions_around": 4.0, "median_bond_angstrom": 1.644}, "Ti": {"anions_around": 5.107, "median_bond_angstrom": 1.943}}, "largest_force_left_ev_angstrom": 0.044, "structure_from_learned_potential": {"lattice_angstrom": [[11.339, 0.0, 0.0], [0.0, 11.339, 0.0], [0.0, 0.0, 11.339]], "sites_fractional": [["O", 0.5256, 0.2789, 0.8711], ["Ti", 0.1668, 0.3071, 0.2859], ["O", 0.4684, 0.8688, 0.4605], ["N", 0.6565, 0.9681, 0.6021], ["N", 0.524, 0.4206, 0.6595], ["Ti", 0.8967, 0.4437, 0.9404], ["Ti", 0.4013, 0.2221, 0.9876], ["Ti", 0.7418, 0.8147, 0.6172], ["Ti", 0.4846, 0.8021, 0.1025], ["O", 0.7086, 0.5368, 0.2219], ["Ti", 0.8543, 0.8812, 0.4119], ["O", 0.3086, 0.3585, 0.5256], ["N", 0.2031, 0.749, 0.2328], ["O", 0.9063, 0.1989, 0.6124], ["O", 0.833, 0.0428, 0.4104], ["O", 0.4085, 0.8789, 0.2181], ["Si", 0.1671, 0.679, 0.7614], ["N", 0.7417, 0.8095, 0.7968], ["O", 0.8838, 0.4267, 0.3163], ["O", 0.8426, 0.4084, 0.086], ["Si", 0.7814, 0.4142, 0.2173], ["Si", 0.9909, 0.1264, 0.1548], ["Ti", 0.7406, 0.1427, 0.3], ["O", 0.5132, 0.7902, 0.8474], ["N", 0.8895, 0.8817, 0.5764], ["N", 0.7046, 0.2082, 0.6962], ["O", 0.6399, 0.0514, 0.2249], ["Ti", 0.6451, 0.5345, 0.6444], ["N", 0.9173, 0.9877, 0.789], ["O", 0.9757, 0.5155, 0.5147], ["Ti", 0.7163, 0.0415, 0.0758], ["Si", 0.998, 0.433, 0.4004], ["O", 0.2856, 0.3501, 0.1899], ["O", 0.4911, 0.4417, 0.1973], ["O", 0.1627, 0.5563, 0.6827], ["Ti", 0.0231, 0.9335, 0.676], ["N", 0.3463, 0.7621, 0.003], ["Si", 0.388, 0.7231, 0.8617], ["N", 0.7168, 0.7988, 0.4372], ["O", 0.3954, 0.4026, 0.9885], ["Si", 0.1994, 0.0476, 0.4531], ["O", 0.1268, 0.9386, 0.8161], ["O", 0.4783, 0.2242, 0.1266], ["O", 0.3147, 0.3671, 0.7724], ["Ti", 0.2399, 0.5964, 0.2912], ["Ti", 0.1909, 0.7052, 0.0528], ["Si", 0.1029, 0.2553, 0.0161], ["Si", 0.6858, 0.6649, 0.1695], ["N", 0.0624, 0.2585, 0.163], ["O", 0.6441, 0.5522, 0.809], ["O", 0.0278, 0.1194, 0.0034], ["Ti", 0.6114, 0.2886, 0.5884], ["O", 0.6974, 0.1904, 0.0262], ["Ti", 0.5237, 0.9601, 0.8743], ["Ti", 0.5622, 0.742, 0.4206], ["N", 0.6733, 0.0364, 0.8677], ["O", 0.5788, 0.6545, 0.5547], ["O", 0.6181, 0.6752, 0.0403], ["O", 0.2902, 0.7521, 0.7565], ["O", 0.4856, 0.1726, 0.5769], ["O", 0.072, 0.0291, 0.2173], ["O", 0.8395, 0.9337, 0.9905], ["O", 0.5759, 0.917, 0.0419], ["Ti", 0.9536, 0.5931, 0.652], ["Si", 0.3696, 0.4439, 0.1208], ["O", 0.448, 0.9719, 0.7253], ["N", 0.8481, 0.1052, 0.1761], ["N", 0.6866, 0.303, 0.248], ["O", 0.4283, 0.0721, 0.9374], ["O", 0.8085, 0.7356, 0.1608], ["Ti", 0.0242, 0.9629, 0.9299], ["O", 0.4107, 0.5835, 0.8412], ["Si", 0.7883, 0.9391, 0.852], ["Ti", 0.7029, 0.6757, 0.8904], ["O", 0.7953, 0.334, 0.8618], ["O", 0.6886, 0.1885, 0.4674], ["Ti", 0.0871, 0.8697, 0.234], ["O", 0.0406, 0.3596, 0.943], ["O", 0.1459, 0.6524, 0.9001], ["O", 0.3303, 0.0462, 0.5142], ["O", 0.9293, 0.4697, 0.7514], ["Ti", 0.2231, 0.4024, 0.6527], ["O", 0.0191, 0.2878, 0.4344], ["N", 0.8533, 0.614, 0.9406], ["Ti", 0.3284, 0.8216, 0.3443], ["N", 0.1293, 0.4682, 0.3394], ["Ti", 0.4568, 0.4336, 0.813], ["O", 0.968, 0.8146, 0.3166], ["O", 0.8063, 0.6461, 0.6371], ["O", 0.1905, 0.9207, 0.3833], ["O", 0.4751, 0.267, 0.3545], ["O", 0.0505, 0.7426, 0.6977], ["Ti", 0.6724, 0.2132, 0.8696], ["Ti", 0.3669, 0.2212, 0.4626], ["Ti", 0.8351, 0.3315, 0.6923], ["Si", 0.0383, 0.2053, 0.5556], ["O", 0.0428, 0.6096, 0.1081], ["Si", 0.5379, 0.3078, 0.2311], ["N", 0.224, 0.1765, 0.3783], ["O", 0.2976, 0.5668, 0.1337], ["O", 0.2364, 0.2229, 0.9835], ["N", 0.0865, 0.0616, 0.5545], ["O", 0.5788, 0.7257, 0.2452], ["Ti", 0.9345, 0.7057, 0.059], ["Ti", 0.4866, 0.0009, 0.5814], ["O", 0.1075, 0.2922, 0.6469], ["N", 0.3601, 0.6655, 0.3763], ["Ti", 0.7652, 0.086, 0.5688], ["N", 0.0611, 0.8353, 0.0523], ["N", 0.7419, 0.4089, 0.5874]]}, "structure_after_r2scan": {"lattice_angstrom": [[11.427, -0.106, -0.094], [-0.106, 11.135, -0.009], [-0.094, -0.009, 11.345]], "sites_fractional": [["O", 0.5294, 0.2843, 0.8731], ["Ti", 0.1686, 0.307, 0.2883], ["O", 0.4716, 0.8748, 0.4513], ["N", 0.6542, 0.9656, 0.6008], ["N", 0.5263, 0.4221, 0.6513], ["Ti", 0.9006, 0.4479, 0.9464], ["Ti", 0.4002, 0.2234, 0.9866], ["Ti", 0.7299, 0.8071, 0.614], ["Ti", 0.4818, 0.8013, 0.0993], ["O", 0.7115, 0.5402, 0.2248], ["Ti", 0.8567, 0.8766, 0.4132], ["O", 0.3111, 0.3642, 0.5241], ["N", 0.2028, 0.7463, 0.2329], ["O", 0.9092, 0.198, 0.6122], ["O", 0.8305, 0.0398, 0.4089], ["O", 0.4066, 0.8828, 0.2114], ["Si", 0.1681, 0.6818, 0.7572], ["N", 0.7372, 0.8066, 0.7927], ["O", 0.8852, 0.4238, 0.3161], ["O", 0.8417, 0.4091, 0.088], ["Si", 0.7807, 0.4151, 0.218], ["Si", 0.9887, 0.1263, 0.1559], ["Ti", 0.7403, 0.1415, 0.2989], ["O", 0.5128, 0.7885, 0.8535], ["N", 0.8801, 0.8849, 0.579], ["N", 0.708, 0.2052, 0.6966], ["O", 0.6404, 0.0477, 0.2238], ["Ti", 0.6472, 0.5365, 0.6461], ["N", 0.9163, 0.9852, 0.7909], ["O", 0.9765, 0.5122, 0.515], ["Ti", 0.7153, 0.0391, 0.0739], ["Si", 0.0002, 0.4319, 0.3994], ["O", 0.2862, 0.3545, 0.1961], ["O", 0.4915, 0.4459, 0.1985], ["O", 0.1658, 0.5568, 0.6809], ["Ti", 0.0191, 0.9323, 0.6751], ["N", 0.3424, 0.7607, 0.0007], ["Si", 0.3858, 0.7218, 0.8607], ["N", 0.716, 0.7973, 0.4284], ["O", 0.3947, 0.4034, 0.9892], ["Si", 0.1989, 0.0457, 0.4561], ["O", 0.1237, 0.9404, 0.8159], ["O", 0.474, 0.2239, 0.1285], ["O", 0.3224, 0.3576, 0.768], ["Ti", 0.2445, 0.5957, 0.289], ["Ti", 0.1846, 0.7036, 0.0482], ["Si", 0.1042, 0.2565, 0.0194], ["Si", 0.6834, 0.6685, 0.1711], ["N", 0.0631, 0.26, 0.1649], ["O", 0.6404, 0.547, 0.8102], ["O", 0.0263, 0.1186, 0.0055], ["Ti", 0.6199, 0.2862, 0.5858], ["O", 0.6904, 0.1902, 0.0283], ["Ti", 0.5238, 0.9612, 0.8727], ["Ti", 0.5596, 0.7426, 0.4196], ["N", 0.6749, 0.0366, 0.8665], ["O", 0.5883, 0.6767, 0.5696], ["O", 0.6155, 0.6741, 0.0414], ["O", 0.2906, 0.7571, 0.7549], ["O", 0.4876, 0.1724, 0.5785], ["O", 0.064, 0.0269, 0.223], ["O", 0.8366, 0.9286, 0.9899], ["O", 0.5751, 0.9189, 0.0409], ["Ti", 0.9543, 0.5915, 0.651], ["Si", 0.3701, 0.4456, 0.1209], ["O", 0.4478, 0.9672, 0.724], ["N", 0.8458, 0.1072, 0.1746], ["N", 0.6834, 0.304, 0.249], ["O", 0.4283, 0.0728, 0.9331], ["O", 0.8045, 0.7439, 0.1632], ["Ti", 0.0236, 0.9614, 0.929], ["O", 0.4069, 0.5815, 0.8335], ["Si", 0.7869, 0.9377, 0.8511], ["Ti", 0.6986, 0.676, 0.892], ["O", 0.7992, 0.3341, 0.8647], ["O", 0.6915, 0.1871, 0.467], ["Ti", 0.0858, 0.8658, 0.2397], ["O", 0.0427, 0.3622, 0.9461], ["O", 0.1427, 0.6549, 0.8948], ["O", 0.3276, 0.0451, 0.5207], ["O", 0.9342, 0.4711, 0.7557], ["Ti", 0.2281, 0.4022, 0.6527], ["O", 0.0218, 0.2847, 0.4324], ["N", 0.8477, 0.6176, 0.942], ["Ti", 0.3324, 0.8276, 0.3401], ["N", 0.131, 0.4698, 0.3415], ["Ti", 0.4635, 0.4328, 0.8063], ["O", 0.9717, 0.8042, 0.3232], ["O", 0.8092, 0.6451, 0.636], ["O", 0.1923, 0.918, 0.383], ["O", 0.4751, 0.2696, 0.3573], ["O", 0.0523, 0.7449, 0.6914], ["Ti", 0.6736, 0.2163, 0.8712], ["Ti", 0.3686, 0.2236, 0.4664], ["Ti", 0.8388, 0.3297, 0.6959], ["Si", 0.0393, 0.2033, 0.555], ["O", 0.0373, 0.6039, 0.0996], ["Si", 0.5359, 0.3095, 0.233], ["N", 0.2264, 0.1756, 0.3812], ["O", 0.2974, 0.5688, 0.1306], ["O", 0.2356, 0.2217, 0.9884], ["N", 0.0843, 0.0572, 0.5521], ["O", 0.5762, 0.7276, 0.2441], ["Ti", 0.9293, 0.7077, 0.0635], ["Ti", 0.4858, 0.001, 0.5817], ["O", 0.1126, 0.2894, 0.6469], ["N", 0.3684, 0.6692, 0.3728], ["Ti", 0.7683, 0.0792, 0.5677], ["N", 0.0591, 0.8339, 0.054], ["N", 0.7468, 0.4109, 0.5922]]}, "run_times": ["r²SCAN and HSE06 on the channel's crystal in our DFT code (8 atoms): 44 s on 16 vCPUs (Intel Xeon).", "melt and quench of the insulator on the channel with PET-MAD, 10 runs (239 atoms): 668 to 1,342 s each on 16 vCPUs (AMD EPYC, Intel Xeon).", "r²SCAN relaxation of the stack in our DFT code, 10 runs (239 atoms): 258 to 755 s each on 16 vCPUs (AMD EPYC, Intel Xeon).", "melt, quench and vibrations of the glass with PET-MAD, on its energy's gradient, 6 runs (110 atoms): 3,798 to 5,255 s each on 4 vCPUs (AMD EPYC, Intel Xeon).", "r²SCAN relaxation of the glass in our DFT code, 6 runs (110 atoms): 140 to 404 s each on 16 vCPUs (AMD EPYC, Intel Xeon).", "levels of the glass in our DFT code, once with HSE06 and twice with dielectric-dependent PBE0, 6 runs (110 atoms): 355 to 1,153 s each on 16 vCPUs (AMD EPYC, Intel Xeon)."]}